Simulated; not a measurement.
{"formula": "C16H20INO2", "space_group": "P-1", "property": "electric field gradients and quadrupole couplings", "method": {"name": "r²SCAN+rVV10", "program": "dft", "known_error": "In our tests on 74 crystals, 83 quadrupole couplings of various elements lay typically 10% from the measured ones, and within 25% four times in five, though small ones can be far off."}, "notes": ["The gradients are for atoms at rest. Vzz is the tensor's principal value of largest size. A coupling is the size of eQVzz/h, for the isotope's tabulated quadrupole moment Q (Stone, IAEA, INDC(NDS)-0833, 2021). A site's number counts its element's sites in the structure's order.", "Spin–orbit coupling is left out, which can move the gradients at and beside I. In our tests it moved some heavy elements' by next to nothing, and Bi's in Bi₂Se₃ by over half.", "Our tests had no ²H, and no ¹⁴N in a molecule. Where water or a CH₃, NH₃ or NH₄ group turns, a measured coupling is an average, and can be far smaller."], "caution": "Some of these results are doubtful; see the notes after them.", "structure": {"cell": {"a": 6.835, "b": 10.121, "c": 11.391, "alpha": 101.73, "beta": 95.88, "gamma": 93.2}, "sites": [["C", "2i", 0.0858, 0.3326, 0.4487], ["C", "2i", 0.1413, 0.3236, 0.5779], ["C", "2i", 0.1607, 0.1519, 0.693], ["C", "2i", 0.1977, 0.2474, 0.8019], ["C", "2i", 0.1527, 0.0132, 0.6936], ["C", "2i", 0.2272, 0.2024, 0.9091], ["C", "2i", 0.1829, 0.9702, 0.8006], ["C", "2i", 0.2228, 0.0641, 0.9113], ["C", "2i", 0.2577, 0.0259, 0.0261], ["C", "2i", 0.2625, 0.8982, 0.0453], ["C", "2i", 0.294, 0.869, 0.1637], ["C", "2i", 0.3097, 0.9684, 0.2706], ["C", "2i", 0.2906, 0.6272, 0.0682], ["C", "2i", 0.3304, 0.935, 0.382], ["C", "2i", 0.329, 0.7039, 0.2849], ["C", "2i", 0.342, 0.7998, 0.3901], ["H", "2i", 0.0426, 0.3774, 0.6377], ["H", "2i", 0.0712, 0.6945, 0.5802], ["H", "2i", 0.091, 0.6103, 0.7846], ["H", "2i", 0.1199, 0.4363, 0.4392], ["H", "2i", 0.1348, 0.3772, 0.215], ["H", "2i", 0.2027, 0.355, 0.8037], ["H", "2i", 0.1181, 0.9415, 0.6082], ["H", "2i", 0.1428, 0.6169, 0.0194], ["H", "2i", 0.1726, 0.2674, 0.3893], ["H", "2i", 0.2543, 0.2755, 0.9943], ["H", "2i", 0.1775, 0.8625, 0.7983], ["H", "2i", 0.2852, 0.1113, 0.1025], ["H", "2i", 0.2921, 0.3667, 0.6107], ["H", "2i", 0.2399, 0.8134, 0.9688], ["H", "2i", 0.3039, 0.0733, 0.2643], ["H", "2i", 0.334, 0.014, 0.4623], ["H", "2i", 0.3213, 0.5344, 0.0981], ["H", "2i", 0.3394, 0.5971, 0.2833], ["H", "2i", 0.361, 0.7685, 0.4759], ["H", "2i", 0.3974, 0.6494, 0.0086], ["O", "2i", 0.0222, 0.4124, 0.1761], ["O", "2i", 0.1276, 0.1826, 0.5833], ["N", "2i", 0.3051, 0.7373, 0.1755], ["I", "2i", 0.4665, 0.6511, 0.7371]], "relaxed_in": "r²SCAN+rVV10", "starting_structure": "a measured one from the Crystallography Open Database"}, "values": {"sites": {"C1": {"Vzz_1e21_V_per_m2": 0.64, "asymmetry": 0.38}, "C2": {"Vzz_1e21_V_per_m2": 4.73, "asymmetry": 0.08}, "C3": {"Vzz_1e21_V_per_m2": -3.63, "asymmetry": 0.05}, "C4": {"Vzz_1e21_V_per_m2": 2.01, "asymmetry": 0.32}, "C5": {"Vzz_1e21_V_per_m2": 2.33, "asymmetry": 0.36}, "C6": {"Vzz_1e21_V_per_m2": 3.22, "asymmetry": 0.09}, "C7": {"Vzz_1e21_V_per_m2": 3.25, "asymmetry": 0.07}, "C8": {"Vzz_1e21_V_per_m2": 2.18, "asymmetry": 0.29}, "C9": {"Vzz_1e21_V_per_m2": 3.91, "asymmetry": 0.19}, "C10": {"Vzz_1e21_V_per_m2": -1.71, "asymmetry": 0.97}, "C11": {"Vzz_1e21_V_per_m2": -3.13, "asymmetry": 0.52}, "C12": {"Vzz_1e21_V_per_m2": 2.95, "asymmetry": 0.33}, "C13": {"Vzz_1e21_V_per_m2": 4.18, "asymmetry": 0.08}, "C14": {"Vzz_1e21_V_per_m2": 3.92, "asymmetry": 0.06}, "C15": {"Vzz_1e21_V_per_m2": -3.55, "asymmetry": 0.54}, "C16": {"Vzz_1e21_V_per_m2": 2.68, "asymmetry": 0.07}, "H1": {"Vzz_1e21_V_per_m2": 2.6, "asymmetry": 0.07, "isotope": "2H", "quadrupole_coupling_size_MHz": 0.18, "highest_NQR_line_MHz": 0.138}, "H2": {"Vzz_1e21_V_per_m2": 2.74, "asymmetry": 0.03, "isotope": "2H", "quadrupole_coupling_size_MHz": 0.189, "highest_NQR_line_MHz": 0.143}, "H3": {"Vzz_1e21_V_per_m2": 3.98, "asymmetry": 0.12, "isotope": "2H", "quadrupole_coupling_size_MHz": 0.275, "highest_NQR_line_MHz": 0.214}, "H4": {"Vzz_1e21_V_per_m2": 2.83, "asymmetry": 0.03, "isotope": "2H", "quadrupole_coupling_size_MHz": 0.195, "highest_NQR_line_MHz": 0.148}, "H5": {"Vzz_1e21_V_per_m2": 4.07, "asymmetry": 0.12, "isotope": "2H", "quadrupole_coupling_size_MHz": 0.281, "highest_NQR_line_MHz": 0.219}, "H6": {"Vzz_1e21_V_per_m2": 2.85, "asymmetry": 0.09, "isotope": "2H", "quadrupole_coupling_size_MHz": 0.197, "highest_NQR_line_MHz": 0.152}, "H7": {"Vzz_1e21_V_per_m2": 2.84, "asymmetry": 0.07, "isotope": "2H", "quadrupole_coupling_size_MHz": 0.196, "highest_NQR_line_MHz": 0.151}, "H8": {"Vzz_1e21_V_per_m2": 2.63, "asymmetry": 0.08, "isotope": "2H", "quadrupole_coupling_size_MHz": 0.182, "highest_NQR_line_MHz": 0.14}, "H9": {"Vzz_1e21_V_per_m2": 2.79, "asymmetry": 0.04, "isotope": "2H", "quadrupole_coupling_size_MHz": 0.193, "highest_NQR_line_MHz": 0.147}, "H10": {"Vzz_1e21_V_per_m2": 2.8, "asymmetry": 0.07, "isotope": "2H", "quadrupole_coupling_size_MHz": 0.193, "highest_NQR_line_MHz": 0.149}, "H11": {"Vzz_1e21_V_per_m2": 2.85, "asymmetry": 0.08, "isotope": "2H", "quadrupole_coupling_size_MHz": 0.197, "highest_NQR_line_MHz": 0.152}, "H12": {"Vzz_1e21_V_per_m2": 2.72, "asymmetry": 0.08, "isotope": "2H", "quadrupole_coupling_size_MHz": 0.188, "highest_NQR_line_MHz": 0.145}, "H13": {"Vzz_1e21_V_per_m2": 2.62, "asymmetry": 0.07, "isotope": "2H", "quadrupole_coupling_size_MHz": 0.181, "highest_NQR_line_MHz": 0.139}, "H14": {"Vzz_1e21_V_per_m2": 2.83, "asymmetry": 0.12, "isotope": "2H", "quadrupole_coupling_size_MHz": 0.196, "highest_NQR_line_MHz": 0.153}, "H15": {"Vzz_1e21_V_per_m2": 2.83, "asymmetry": 0.09, "isotope": "2H", "quadrupole_coupling_size_MHz": 0.195, "highest_NQR_line_MHz": 0.151}, "H16": {"Vzz_1e21_V_per_m2": 2.81, "asymmetry": 0.04, "isotope": "2H", "quadrupole_coupling_size_MHz": 0.194, "highest_NQR_line_MHz": 0.148}, "H17": {"Vzz_1e21_V_per_m2": 2.72, "asymmetry": 0.12, "isotope": "2H", "quadrupole_coupling_size_MHz": 0.188, "highest_NQR_line_MHz": 0.147}, "H18": {"Vzz_1e21_V_per_m2": 2.67, "asymmetry": 0.11, "isotope": "2H", "quadrupole_coupling_size_MHz": 0.184, "highest_NQR_line_MHz": 0.144}, "H19": {"Vzz_1e21_V_per_m2": 2.79, "asymmetry": 0.07, "isotope": "2H", "quadrupole_coupling_size_MHz": 0.193, "highest_NQR_line_MHz": 0.148}, "H20": {"Vzz_1e21_V_per_m2": 2.67, "asymmetry": 0.08, "isotope": "2H", "quadrupole_coupling_size_MHz": 0.185, "highest_NQR_line_MHz": 0.142}, "O1": {"Vzz_1e21_V_per_m2": -15.1, "asymmetry": 0.83, "isotope": "17O", "quadrupole_coupling_size_MHz": 9.33, "highest_NQR_line_MHz": 2.54}, "O2": {"Vzz_1e21_V_per_m2": 16.2, "asymmetry": 0.63, "isotope": "17O", "quadrupole_coupling_size_MHz": 10.0, "highest_NQR_line_MHz": 2.82}, "N": {"Vzz_1e21_V_per_m2": -3.33, "asymmetry": 0.15, "isotope": "14N", "quadrupole_coupling_size_MHz": 1.65, "highest_NQR_line_MHz": 1.3}, "I": {"Vzz_1e21_V_per_m2": 6.89, "asymmetry": 0.6, "Vzz_axis": "at 17° to the line to its nearest atom, an H", "isotope": "127I", "quadrupole_coupling_size_MHz": 115, "highest_NQR_line_MHz": 32.4}}}, "ground_state": {"method": "r²SCAN+rVV10", "program": "dft", "energy_above_hull_meV_per_atom": 164, "magnetic_order": "none"}, "notes_on_the_results": {"notes": ["By Löwdin's projections, I's p orbital along the axis of Vzz holds 1.86 electrons, and the two across it 1.92 each on average. These counts move charge from anions to cations, so they compare only between sites with like neighbours, and to about 0.03 electron. In our tests an imbalance of under 0.2 electron followed the gradient poorly.", "Where the asymmetry is near 1, Vzz's sign and axis say little.", "The remaining notes are on the crystal's structure and ground state.", "In our tests on crystals of molecules, so narrow a gap in r²SCAN+rVV10 was typically 25 to 40% narrower than HSE06's, which may itself be too narrow."]}, "run_times": {"this_property": ["r²SCAN+rVV10 single point with electric field gradients (80 atoms, 60 k-points): 55 s on 16 vCPUs (Intel Xeon).", "r²SCAN+rVV10 single point (80 atoms, 60 k-points): 88 s on 16 vCPUs (Intel Xeon).", "Together these used 38 vCPU-minutes."]}}